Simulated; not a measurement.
{"material": "amorphous SiO₂/largely crystalline HfO₂ with an oxide layer of 75% Ce and 25% Ta", "family": "dipole layers between amorphous silica and largely crystalline hafnia", "design": {"dopant": "Ce", "codopant": "Ta", "share": 25}, "added_cations_1e14_per_cm2": {"Ce": 5.44, "Ta": 1.81}, "method": "Learned potentials made this structure. NEP89 quenched the two films, and PET-MAD relaxed them, and then, with every mass set to 25 u, melted the middle of the stack at 5000 K, held it at 3200 K for 4.5 ps, cooled it to 1400 K in 9 ps and then to 100 K, and relaxed it. r²SCAN at 500 eV (PAW, Γ point, dipole correction) then relaxed it for up to 12 steps, towards 0.12 eV/Å. Atoms tagged 0 stayed where the potentials put them, and those tagged 2 moved as one body. The undoped stacks' and crystalline oxides' values were calculated beforehand in the DFT code, with the same PAW files. A threshold shift is the vacuum step of a blank, which is the same stack with a layer of HfO₂, less this stack's.", "check_against_measurements": "This method missed its check: for six elements, differences between mean shifts were 0.32 V off, where 0.25 was allowed and predicting no change gives 0.44. That supports a large change's direction, and not its size. The other quantities are unchecked. No measured shift was compared for Ce.", "limits": "There is no silicon channel, gate metal or fixed charge, and the layer was put at the interface by hand. The potentials have no explicit long-range electrostatics. PET-MAD's energies favour large dipoles more than r²SCAN's do, so it probably exaggerates differences between layers. The slab's free faces can set its gap. The melt's height is fixed by an assumed volume for each oxide, which the added thickness mostly repeats.", "note": "This is one small glass. Its step scatters from glass to glass by 0.6 to 1.2 V, depending on the layer, so only the mean of many is a prediction. A state's shares are as the DFT code divides it among the atoms, and another division would give other shares.", "zero_of_the_shifts": "The blank only adds HfO₂ to HfO₂, which should shift nothing, yet its vacuum step lies 0.26 ± 0.05 V from that of the stack with no layer, for an unknown cause. So the zero of these shifts is unsure by about that much, and those from the blank were mostly more negative than the measured ones.", "threshold_shift_of_all_cells_V": {"mean": -0.373, "standard_error": 0.055, "cells": 120, "mean_from_the_stack_with_no_layer": -0.098}, "r2SCAN": {"vacuum_step_hafnia_less_silica_eV": -1.319, "slab_gap_eV": 1.453, "highest_filled_state_shares": {"O": 0.93, "Si": 0.0, "Hf": 0.02, "Ce": 0.04, "Ta": 0.01}, "lowest_empty_state_shares": {"O": 0.04, "Si": 0.0, "Hf": 0.0, "Ce": 0.96, "Ta": 0.0}, "threshold_shift_V": 0.292, "largest_force_left_eV_per_angstrom": 0.107, "dopants": {"Ce": {"effective_coordination_number": 4.89, "oxygen_bond_angstrom": 2.228, "share_of_its_oxygens_on_Si": 0.46, "share_of_its_oxygens_on_Hf": 0.27}, "Ta": {"effective_coordination_number": 4.3, "oxygen_bond_angstrom": 1.891, "share_of_its_oxygens_on_Si": 0.0, "share_of_its_oxygens_on_Hf": 0.44}}, "Si_O_Si_bridges": 42, "oxygens_on_one_Si": 12, "O_O_bonds": 0}, "structure_from_the_learned_potentials": {"cell_angstrom": [10.5, 10.5, 30.0], "elements": "O Si O Si O O O O O O Si O Si O O O O Si O Si O O O Si O O Si O O O O Si Si Si O O Si O Si O O O O O O O Si Si Si O Si O Si Si O Si O O O O Si O Si Si O O O O O O Si O O Hf O O O O O O O Hf O O Hf O O Hf Hf Hf Hf O O O O O Hf O O O O O Hf O Hf Hf Hf O Hf O Hf Hf O O O Hf O Hf Hf O O O O Hf O O O O O O Hf O O Hf O O Hf O O Hf Hf O O O Ce O O Ce Ce O Ta O O O O O O Ce Ce O O O O O O Ce O Ta O", "tags": "1000110001011011010110111001100111110001110011100010011110000100000001001121121222111222111222112121122121211221121121122122122221122211211222111111111111111111111111111", "positions_angstrom": [[1.651, 5.302, 11.577], [8.499, 0.38, 6.658], [6.005, 5.307, 8.25], [9.253, 5.872, 7.193], [8.813, 1.569, 12.003], [7.202, 3.869, 9.945], [2.183, 1.842, 8.439], [8.112, 10.235, 8.101], [0.698, 2.908, 6.519], [5.865, 9.153, 9.589], [9.8, 2.844, 7.366], [9.637, 5.52, 10.854], [0.996, 1.803, 9.555], [5.594, 0.103, 7.632], [1.226, 0.702, 10.712], [9.192, 2.519, 14.572], [1.512, 9.627, 8.108], [6.53, 7.0, 11.69], [10.091, 1.973, 8.702], [9.182, 6.898, 10.07], [4.593, 4.154, 10.232], [7.318, 10.379, 5.646], [6.959, 0.877, 10.085], [1.434, 3.636, 11.688], [6.85, 0.106, 12.735], [7.854, 5.862, 6.361], [1.434, 7.113, 6.344], [0.381, 3.127, 12.774], [3.071, 8.5, 9.982], [1.994, 0.681, 6.078], [9.397, 4.352, 7.732], [1.757, 7.082, 13.881], [9.341, 2.752, 13.008], [9.292, 2.129, 16.144], [1.573, 7.686, 15.367], [5.441, 6.964, 16.027], [5.011, 2.874, 6.443], [5.503, 6.865, 6.143], [4.252, 7.87, 6.151], [7.768, 7.359, 10.71], [4.339, 9.805, 11.719], [8.483, 4.043, 12.544], [9.069, 6.907, 8.457], [4.816, 9.271, 5.435], [0.022, 7.66, 10.732], [1.039, 3.287, 10.204], [7.215, 3.977, 11.564], [2.5, 8.381, 8.499], [2.096, 2.129, 6.834], [8.59, 2.023, 6.636], [4.611, 8.744, 10.547], [5.71, 4.23, 5.862], [5.738, 3.947, 9.127], [0.344, 6.314, 11.682], [6.416, 2.615, 12.0], [7.233, 1.221, 11.655], [2.112, 8.103, 12.661], [1.685, 7.072, 7.964], [0.053, 6.23, 6.225], [9.991, 10.393, 6.352], [1.025, 9.971, 6.578], [5.055, 7.22, 11.004], [6.66, 10.376, 8.814], [6.28, 5.552, 6.65], [3.852, 8.416, 7.618], [5.303, 1.534, 5.561], [3.381, 3.003, 6.409], [5.571, 2.79, 7.988], [1.128, 8.597, 5.749], [1.76, 5.135, 16.931], [5.718, 0.02, 6.009], [2.946, 6.941, 5.658], [0.854, 2.594, 20.021], [8.103, 9.337, 19.219], [6.376, 9.281, 22.745], [6.376, 10.483, 18.991], [0.998, 9.69, 17.13], [6.374, 4.035, 22.746], [3.995, 8.979, 17.196], [8.126, 3.708, 24.557], [8.126, 8.96, 24.558], [4.624, 5.149, 23.04], [2.915, 0.354, 18.783], [1.166, 0.18, 20.899], [9.78, 1.468, 20.493], [9.875, 9.283, 22.742], [1.132, 1.266, 24.505], [8.124, 10.398, 23.032], [1.01, 3.79, 18.188], [2.818, 1.652, 20.332], [7.88, 4.07, 18.486], [9.878, 1.308, 22.551], [4.626, 1.266, 24.504], [2.872, 4.036, 22.747], [3.562, 5.919, 18.677], [4.574, 2.666, 20.637], [4.626, 10.396, 23.033], [8.252, 2.641, 20.057], [1.123, 3.706, 24.565], [4.668, 4.114, 16.916], [8.127, 7.809, 20.496], [6.375, 6.559, 22.555], [2.874, 7.812, 24.136], [8.082, 5.327, 20.924], [2.874, 2.56, 24.132], [4.647, 4.1, 19.096], [9.875, 2.562, 24.133], [1.23, 5.651, 20.852], [1.08, 9.572, 19.137], [1.12, 8.96, 24.559], [1.125, 5.147, 23.039], [9.836, 6.327, 20.4], [4.56, 0.167, 20.832], [2.877, 1.313, 22.545], [8.057, 0.165, 20.952], [3.049, 6.673, 20.451], [4.621, 3.706, 24.56], [6.439, 6.669, 20.417], [4.554, 9.352, 19.153], [9.878, 4.032, 22.746], [8.118, 1.27, 24.502], [7.655, 8.473, 15.328], [1.131, 6.519, 24.509], [1.124, 10.399, 23.032], [0.029, 7.985, 19.62], [2.88, 6.562, 22.552], [2.873, 9.287, 22.75], [9.874, 6.558, 22.555], [8.127, 6.518, 24.51], [6.412, 8.001, 18.538], [6.328, 1.516, 20.339], [6.373, 1.309, 22.546], [4.626, 8.956, 24.558], [6.376, 7.81, 24.137], [9.741, 0.122, 19.021], [2.864, 3.154, 18.812], [9.875, 7.815, 24.134], [4.632, 5.332, 20.92], [2.66, 8.411, 19.592], [6.373, 2.561, 24.13], [8.127, 5.148, 23.037], [4.625, 6.516, 24.514], [1.043, 10.276, 14.323], [2.852, 3.087, 12.213], [9.97, 9.183, 15.674], [3.746, 9.814, 14.279], [0.172, 2.551, 16.929], [5.906, 9.512, 14.218], [4.105, 4.774, 12.309], [5.439, 1.069, 15.624], [7.142, 7.322, 16.816], [2.962, 5.977, 14.023], [8.127, 2.909, 16.925], [7.985, 5.724, 16.995], [9.856, 4.831, 18.907], [4.825, 7.893, 20.58], [9.132, 0.511, 16.108], [2.23, 10.189, 12.471], [2.848, 10.422, 16.123], [2.921, 2.136, 15.695], [4.869, 3.738, 14.027], [6.338, 5.347, 18.92], [6.448, 5.372, 11.99], [6.469, 7.787, 13.056], [0.271, 6.552, 13.293], [3.386, 6.286, 16.46], [8.778, 8.445, 17.528], [4.635, 2.755, 15.589], [6.18, 2.81, 18.756]]}, "structure_after_r2SCAN": {"cell_angstrom": [10.5, 10.5, 30.0], "elements": "O Si O Si O O O O O O Si O Si O O O O Si O Si O O O Si O O Si O O O O Si Si Si O O Si O Si O O O O O O O Si Si Si O Si O Si Si O Si O O O O Si O Si Si O O O O O O Si O O Hf O O O O O O O Hf O O Hf O O Hf Hf Hf Hf O O O O O Hf O O O O O Hf O Hf Hf Hf O Hf O Hf Hf O O O Hf O Hf Hf O O O O Hf O O O O O O Hf O O Hf O O Hf O O Hf Hf O O O Ce O O Ce Ce O Ta O O O O O O Ce Ce O O O O O O Ce O Ta O", "tags": "1000110001011011010110111001100111110001110011100010011110000100000001001121121222111222111222112121122121211221121121122122122221122211211222111111111111111111111111111", "positions_angstrom": [[1.629, 5.388, 11.495], [8.499, 0.38, 6.658], [6.005, 5.307, 8.25], [9.253, 5.872, 7.193], [8.837, 1.618, 11.97], [7.177, 3.851, 9.958], [2.183, 1.842, 8.439], [8.112, 10.235, 8.101], [0.698, 2.908, 6.519], [5.861, 9.158, 9.59], [9.8, 2.844, 7.366], [9.612, 5.539, 10.826], [0.993, 1.854, 9.537], [5.594, 0.103, 7.632], [1.205, 0.784, 10.715], [9.237, 2.598, 14.531], [1.512, 9.627, 8.108], [6.495, 6.994, 11.659], [10.091, 1.973, 8.702], [9.142, 6.916, 10.058], [4.572, 4.184, 10.201], [7.318, 10.379, 5.646], [6.963, 0.89, 10.064], [1.425, 3.719, 11.614], [6.931, 0.055, 12.673], [7.854, 5.862, 6.361], [1.434, 7.113, 6.344], [0.358, 3.242, 12.69], [3.064, 8.556, 9.984], [1.994, 0.681, 6.078], [9.397, 4.352, 7.732], [1.664, 7.146, 13.811], [9.339, 2.821, 12.966], [9.333, 2.194, 16.098], [1.484, 7.772, 15.276], [5.354, 7.167, 15.84], [5.011, 2.874, 6.443], [5.503, 6.865, 6.143], [4.252, 7.87, 6.151], [7.728, 7.364, 10.689], [4.392, 9.752, 11.772], [8.422, 4.081, 12.543], [9.069, 6.907, 8.457], [4.816, 9.271, 5.435], [-0.042, 7.712, 10.712], [1.058, 3.363, 10.125], [7.154, 3.959, 11.576], [2.5, 8.381, 8.499], [2.096, 2.129, 6.834], [8.59, 2.023, 6.636], [4.609, 8.749, 10.541], [5.71, 4.23, 5.862], [5.738, 3.947, 9.127], [0.304, 6.362, 11.633], [6.408, 2.571, 12.003], [7.268, 1.215, 11.63], [2.037, 8.132, 12.582], [1.685, 7.072, 7.964], [0.053, 6.23, 6.225], [9.991, 10.393, 6.352], [1.025, 9.971, 6.578], [5.02, 7.197, 10.946], [6.66, 10.376, 8.814], [6.28, 5.552, 6.65], [3.852, 8.416, 7.618], [5.303, 1.534, 5.561], [3.381, 3.003, 6.409], [5.571, 2.79, 7.988], [1.128, 8.597, 5.749], [1.653, 5.218, 16.707], [5.718, 0.02, 6.009], [2.946, 6.941, 5.658], [0.784, 2.776, 19.863], [8.017, 9.534, 19.024], [6.302, 9.475, 22.542], [6.304, 10.693, 18.79], [0.915, 9.783, 16.97], [6.299, 4.228, 22.543], [4.0, 9.283, 16.96], [8.052, 3.902, 24.354], [8.051, 9.154, 24.355], [4.549, 5.342, 22.837], [2.822, 0.543, 18.574], [1.1, 0.356, 20.704], [9.708, 1.642, 20.303], [9.8, 9.476, 22.538], [1.058, 1.46, 24.302], [8.05, 10.591, 22.829], [0.948, 3.914, 18.016], [2.755, 1.832, 20.151], [7.826, 4.29, 18.388], [9.803, 1.502, 22.348], [4.552, 1.46, 24.301], [2.798, 4.229, 22.544], [3.425, 6.052, 18.502], [4.512, 2.853, 20.454], [4.552, 10.59, 22.83], [8.173, 2.823, 19.934], [1.049, 3.9, 24.362], [4.59, 4.294, 16.739], [8.055, 7.996, 20.288], [6.301, 6.752, 22.352], [2.8, 8.006, 23.933], [7.993, 5.499, 20.67], [2.8, 2.753, 23.929], [4.578, 4.279, 18.922], [9.801, 2.756, 23.93], [1.16, 5.835, 20.663], [1.005, 9.738, 18.969], [1.046, 9.153, 24.356], [1.05, 5.341, 22.836], [9.774, 6.502, 20.204], [4.472, 0.359, 20.62], [2.803, 1.506, 22.341], [7.98, 0.337, 20.748], [2.969, 6.872, 20.264], [4.546, 3.9, 24.357], [6.355, 6.871, 20.225], [4.488, 9.548, 18.956], [9.804, 4.225, 22.543], [8.044, 1.463, 24.299], [7.549, 8.629, 15.209], [1.057, 6.713, 24.305], [1.049, 10.592, 22.828], [-0.022, 8.15, 19.439], [2.805, 6.756, 22.349], [2.799, 9.48, 22.547], [9.8, 6.752, 22.352], [8.052, 6.712, 24.307], [6.309, 8.206, 18.362], [6.266, 1.711, 20.15], [6.299, 1.503, 22.343], [4.552, 9.15, 24.355], [6.302, 8.004, 23.934], [9.668, 0.288, 18.832], [2.803, 3.313, 18.626], [9.801, 8.008, 23.931], [4.554, 5.534, 20.714], [2.606, 8.557, 19.288], [6.299, 2.755, 23.927], [8.052, 5.342, 22.834], [4.551, 6.709, 24.311], [0.943, 10.364, 14.205], [2.846, 3.212, 12.151], [9.87, 9.264, 15.538], [3.624, 10.036, 14.192], [0.279, 2.516, 16.806], [5.765, 9.571, 14.102], [4.034, 4.96, 12.203], [5.434, 1.271, 15.464], [7.041, 7.447, 16.68], [2.889, 6.065, 13.959], [8.262, 3.05, 16.925], [7.908, 5.857, 16.806], [9.817, 4.997, 18.723], [4.733, 8.093, 20.388], [9.051, 0.594, 16.048], [2.202, 10.252, 12.427], [2.707, 10.693, 16.039], [2.912, 2.348, 15.408], [4.913, 3.945, 13.857], [6.232, 5.578, 18.698], [6.396, 5.372, 11.941], [6.375, 7.776, 13.018], [0.198, 6.571, 13.243], [3.281, 6.424, 16.332], [8.694, 8.531, 17.377], [4.636, 2.945, 15.403], [6.133, 3.02, 18.574]]}, "run_times": ["melt and quench of 2 cells with the learned potential PET-MAD, 64 runs (169 atoms): 2,068 to 5,326 s each on 4 vCPUs (AMD EPYC, Intel Xeon).", "r²SCAN relaxation, 127 runs (169 atoms): 461 to 5,617 s each on 16 vCPUs (AMD EPYC, Intel Xeon).", "HSE06 single point, 4 runs (169 atoms): 771 to 1,297 s each on 16 vCPUs (AMD EPYC, Intel Xeon)."]}